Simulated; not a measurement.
{"formula": "Rh2Ge3Se3", "space_group": "R-3", "property": "refractive index and optical absorption", "method": {"name": "r²SCAN by independent particles, moved to HSE06's gap, without excitons, local fields, phonons or spin–orbit coupling", "program": "dft", "known_error": "In our tests on 54 crystals with direct gaps over 1.2 eV, it missed the refractive index measured below the gap by 3% on average, while Abbe numbers were about a quarter too high, and absorption near the edge was often only half the measured."}, "notes": ["The onsets share the error of HSE06's gap. In our tests on 13 compounds of Ru, Rh or Os without moments, to which it gave under 2.3 eV, HSE06's gap was always wider than the measured one, by 0.35 eV on average."], "caution": "Some of these results are doubtful; see the notes after them.", "values": {"refractive_index_at_long_wavelengths": 3.84, "electronic_permittivity": 14.7, "refractive_index_at_589_nm": 4.75, "refractive_index_at_589_nm_by_polarisation": {"across c": 4.8, "along c": 4.65}, "birefringence_at_long_wavelengths": 0.024, "birefringence_at_589_nm": 0.148, "abbe_number": null, "onset_of_direct_absorption_at_1_per_μm_eV": 1.07, "onset_above_band_gap_eV": 0.1, "onset_of_direct_absorption_at_10_per_μm_eV": 2.08, "direct_absorption_at_589_nm_per_μm": 11, "efficiency_of_an_ideal_solar_cell_0.5_μm_thick_by_direct_absorption_percent": 28.3}, "structure": {"cell": {"a": 12.125, "c": 14.93}, "sites": [["Rh", "6c", 0, 0, 0.2469], ["Rh", "18f", 0.0011, 0.4973, 0.2491], ["Ge", "18f", 0.0106, 0.174, 0.8391], ["Ge", "18f", 0.0587, 0.6036, 0.106], ["Se", "18f", 0.0242, 0.1866, 0.3338], ["Se", "18f", 0.0509, 0.597, 0.5966]], "relaxed_in": "r²SCAN", "starting_structure": "a calculated one from the Materials Project"}, "ground_state": {"method": "r²SCAN", "program": "dft", "energy_above_hull_meV_per_atom": 0, "magnetic_order": "none"}, "notes_on_the_results": {"notes": ["Every transition is moved up by 0.34 eV, which makes the least direct gap 0.99 eV, as in HSE06. That is also its band gap, to within 0.02 eV.", "The transition across r²SCAN's least direct gap, at Γ, is allowed: its Kane energy 2|p|²/m is 1.87 eV, as a mean over polarisations (2.8 across c and 0.00 along c). That is summed over the 2 transitions within about 0.03 eV of the lowest.", "Some polarisation reaches 1 per μm at 1.03 eV, and at 1.14 eV all of them do, a spread of 0.11 eV. By axis, it is first reached at 1.03 eV across c and 1.14 eV along c.", "Up to 8 eV, the mean ε₂, smoothed, has a peak of 23 at 3.3 eV.", "Light of 589 nm lies above the direct gap, so the index there is the real part of a complex one, which we haven't tested and which can change fast with the wavelength. The mean index rises by 0.6485 from 656 to 486 nm, for an Abbe number of 5.8, which doesn't count, since the crystal absorbs at or near those wavelengths.", "Sunlight (AM1.5G) offers 49.8 mA/cm² above the band gap of 0.97 eV, of which a film 500 nm thick on a mirror, with no reflection at its front, absorbs 45.2. With only the radiative loss of a perfect absorber with that gap, a film's efficiency would be 28.3%.", "The remaining notes are on the crystal's structure and ground state.", "At its size, the gap in r²SCAN is typically 20 to 40% too narrow, by our tests, and can be under half the real one."]}, "run_times": {"this_property": ["HSE06 single point with band energies (32 atoms, 32 k-points, bands at 1 k-point): 96 s on 32 vCPUs (Intel Xeon).", "HSE06 single point (32 atoms, 32 k-points): 3.3 min on 32 vCPUs (AMD EPYC).", "r²SCAN single point with independent-particle optics, 2 runs (32 atoms, 54 k-points): 32 s (1 k-point for the optics, 85 empty bands) and 2.5 h (162 empty bands) on 16 vCPUs (AMD EPYC).", "Together these used 43 vCPU-hours."]}}